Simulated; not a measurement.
{"title": "Surface group's replacement, on α-cristobalite SiO₂(101) with 4.9 NH₂ per nm²: H₂O replaces a surface NH₂ with OH, releasing NH₃", "sort": "surface group's replacement", "process": "Steps of this sort occur in a surface's treatment before or during atomic layer deposition. These molecules and this surface are one of many combinations that were calculated for comparison, and need not be a working process.", "equation": "NH₂* + H₂O → OH* + NH₃", "notation": "A star marks what is bound to the surface.", "surface": "α-cristobalite SiO₂(101) with 4.9 NH₂ per nm²", "molecules": ["H₂O, water", "NH₃, ammonia"], "series": [{"series": "on several surfaces: H₂O replaces a surface NH₂ with OH, releasing NH₃", "what_changes": "the surface", "here": "α-cristobalite SiO₂(101) with 4.9 NH₂ per nm²"}, {"series": "on α-cristobalite SiO₂(101) with 4.9 NH₂ per nm²: HY replaces a surface NH₂ with Y, releasing NH₃", "what_changes": "the molecule HY", "here": "H₂O"}], "method": {"slab": "The slab was cut from the bulk crystal, with two sheets of tetrahedra. Its lowest layers are held at the bulk's places, and their cut bonds are capped with H. Its top was annealed with the learned potential PET-MAD-S 1.6, and r²SCAN+rVV10 then chose among several forms. The cell has r²SCAN+rVV10's own lattice constants. Its top sheet keeps the crystal's tilts. In r²SCAN+rVV10 another pattern of tilts is lower, by 9 meV for each NH₂. For this record DFT relaxed all but the 40 held atoms of the slab's 120 (Si₃₂N₈H₂₄O₅₆), in a periodic cell of 12.86 by 12.86 Å at 99° (1.63 nm²) that is 22.5 Å high. Any DFT that went into making the slab beforehand, as for its lattice constants, was done in our DFT code, another plane-wave PAW code.", "dft": "Plane-wave PAW DFT in VASP 6.6.1, with a cutoff of 500 eV, the Γ point alone, Gaussian smearing of 0.01 eV and a dipole correction. Each gas is one molecule in a box, at the same cutoff. The PAW datasets are VASP's H_GW, N_GW_new, O_GW_new and Si, whose projectors are applied in real space on slabs. Structures were converged on r²SCAN+rVV10's own forces, to 0.03 eV/Å unless a doubt says otherwise, by our optimiser, in which a learned potential only chooses the next point. Each energy is then a single point from a fresh start, with its total moment held at a whole number. Where a closed shell on a slab had orbitals that polarise easily, or a narrow gap, a start with opposed moments was tried too, and a triplet if that won, if the gap was narrow or, in r²SCAN+rVV10, if one atom had filled and empty levels close together. A molecule with a small gap was tried at other total moments. Other methods began from r²SCAN+rVV10's moments, and on a slab kept an open shell's total. The lowest state is given, and that search can miss a lower one. The values in HSE06-D3(BJ), rev-vdW-DF2 and RPBE are such single points on r²SCAN+rVV10's structures, and not those methods' own minima or saddles. RPBE has no dispersion term, so can put a state that dispersion binds, as it does a large adsorbed molecule, far too high. Short launches in RPBE start each run, seed its spins, and print the charges of r²SCAN+rVV10's orbitals, which they then hold still. Their energies and forces, of which VASP can warn, aren't used.", "search": "Paths were searched with the potential PET-MAD (PET-MAD-S 1.6, learned from r²SCAN without spin), with D3(BJ) added. From 4 choices of reacting atoms it relaxed 204 poses with the bonds half made, tried to climb from 21 of them to saddles, and drove the bonds from 20 other starts, and found 33 paths, repeats included. The choices were of these sorts: in place of an NH₂ bonded to one Si, with the molecule's hydrogen going straight to the NH₂; in place of an NH₂ bonded to one Si, with the molecule's proton passed on by an NH₂ bonded to one Si. A second learned potential made 139 further searches for saddles and relaxed 200 poses of the adsorbed gas. The path that is given began as the second potential's proposal. 6 of the lowest paths were then tried in DFT. The record gives one that runs downhill from the gas if there is one, and otherwise the lowest, preferring those without side reactions. Each saddle has a negative curvature in DFT, and was followed down on both sides. A lower path, or another reaction altogether, may exist. Any barrier between the gas and the path's start wasn't searched for in DFT.", "clusters": "A value “on a cluster” is the slab's in HSE06-D3(BJ), plus the named method's less HSE06-D3(BJ)'s on H7NO4Si, which is cut from each structure around the reacting atoms, with H on its 3 cut bonds. A gas is its own cluster. Those runs are PySCF's, all-electron and scalar-relativistic (X2C), with density fitting and no counterpoise correction. The functionals are in x2c-TZVPPall with added diffuse functions, and the VV10 and rVV10 terms are evaluated on densities that were converged without them. CCSD(T) is on restricted Hartree–Fock orbitals in x2c-TZVPPall, with a frozen core, and without the empty natural orbitals that MP2 and HSE06 hardly fill. MP2 adds those orbitals and the step to x2c-QZVPPall with diffuse functions, without extrapolating. Whatever the cluster leaves out, such as most of a molecule's binding by dispersion, stays the hybrid's. As a test of the cut, the change from r²SCAN+rVV10 to HSE06-D3(BJ) in the barrier differs by 0.03 eV between cluster and slab, or 2% of that value. In six other cases, ωB97M-V's values on a cluster lay a mean 0.07 eV (6%) from its values on the whole slab in our DFT code, mostly binding more, and 0.19 eV (25%) for one adsorption.", "zero_point_terms": "They are harmonic, from the vibrations of 10 atoms at and around the reacting bonds, with all the others held. Each is for r²SCAN+rVV10's own states, and needn't suit a method whose value is between others. DFT's are from central differences of 0.03 Å, which soften the turning of an X–H, so that a free H₂'s or HF's reads up to about 200i cm⁻¹. "}, "known_errors": ["This sort of step hasn't been checked against measurements. Where 17 of our saddles' energies from the gas were set against experiments, mostly for small molecules on silicon and metals, r²SCAN+rVV10 was off by 0.38 eV on average (70% of their mean size), and too low in 16. On the same structures the error was 0.30 eV (55%) in rev-vdW-DF2, 0.28 eV (51%) in RPBE. These checks, and any counts of repeated searches, are from calculations in our DFT code, another code. On our DFT code's structures for 81 cases, VASP's barriers and energies differed from that code's by a mean 0.016 eV in r²SCAN+rVV10 (1.4% of their mean size), by 0.009 eV or less in HSE06-D3(BJ) and RPBE (under 1%), and by 0.031 eV in rev-vdW-DF2 (3%). In the 38 quickest of 64 cases that were repeated whole, r²SCAN+rVV10's values differed by a median 0.013 eV (1%). But three of those searches ended with another path or site, and had values up to fourfold, or 1.5 eV, apart.", "In 97 random steps of this kind, searched with one potential, a second search with twice the tries found a path more than 0.1 eV lower, or one with no barrier, in 16, where barriers averaged 0.9 eV. Three slower ones hadn't ended, and neither search can find a mechanism that wasn't among its routes.", "In our DFT code, a finer k-mesh moved barriers and reaction energies by under 0.01 eV on average (under 1%), and by 0.17 eV at most.", "Energies are electronic ones, extrapolated to no smearing, with no zero-point, thermal or entropy terms and no spin–orbit coupling. They hold for this slab and coverage, and the slab's size wasn't varied for this case."], "doubts": ["Some of these results are doubtful; see the notes after them."], "reacting_bonds": {"site_and_mechanism": "in place of an NH₂ bonded to one Si, with the molecule's hydrogen going straight to the NH₂", "bonds_to_form": ["H122–N112", "Si84–O121"], "bonds_to_break": ["O121–H122"], "bonds_free_to_break_or_stay": ["Si84–N112"]}, "outcome": "Two saddles were found on the path.", "values": [{"quantity": "barrier", "definition": "The energy of saddle 1 less that of the adsorbed complex. It's the path's largest rise from a minimum to a later saddle. The path itself starts 0.11 eV above the latter, and no barrier between those two was calculated.", "eV": {"r²SCAN+rVV10": 1.36, "CCSD(T) on a cluster": 1.55, "HSE06-D3(BJ)": 1.41, "rev-vdW-DF2": 1.28, "RPBE": 1.45, "ωB97M-V on a cluster": 1.47}, "agreement": "The slab's 3 methods with dispersion span 0.13 eV, or 10% of r²SCAN+rVV10's value.", "zero_point_term_to_add_eV": {"r²SCAN+rVV10": -0.07}}, {"quantity": "saddle's energy from the gas", "definition": "The energy of saddle 1 less that of the reactants apart. It's negative where the saddle lies below the gas's level.", "eV": {"r²SCAN+rVV10": 0.78, "CCSD(T) on a cluster": 1.05, "HSE06-D3(BJ)": 0.89, "rev-vdW-DF2": 0.77, "RPBE": 1.23, "ωB97M-V on a cluster": 0.96}, "agreement": "The slab's 3 methods with dispersion agree on the sign, and span 0.12 eV, or 15% of r²SCAN+rVV10's value. RPBE, without dispersion, has the same sign as r²SCAN+rVV10.", "zero_point_term_to_add_eV": {"r²SCAN+rVV10": 0.03}}, {"quantity": "reverse barrier", "definition": "The energy of saddle 1 less that of the path's end. It's the largest such rise on the way back from the path's end.", "eV": {"r²SCAN+rVV10": 1.69, "CCSD(T) on a cluster": 1.93, "HSE06-D3(BJ)": 1.74, "rev-vdW-DF2": 1.6, "RPBE": 1.82, "ωB97M-V on a cluster": 1.82}, "agreement": "The slab's 3 methods with dispersion span 0.14 eV, or 8% of r²SCAN+rVV10's value.", "zero_point_term_to_add_eV": {"r²SCAN+rVV10": -0.08}}, {"quantity": "adsorption energy", "definition": "The energy of the adsorbed complex less that of the reactants apart. It's negative where the gas binds, before it reacts. Only places near the reacting sites were searched.", "eV": {"r²SCAN+rVV10": -0.58, "CCSD(T) on a cluster": -0.5, "HSE06-D3(BJ)": -0.52, "rev-vdW-DF2": -0.51, "RPBE": -0.22, "ωB97M-V on a cluster": -0.52}, "agreement": "The slab's 3 methods with dispersion agree on the sign, and span 0.07 eV, or 12% of r²SCAN+rVV10's value. RPBE, without dispersion, has the same sign as r²SCAN+rVV10.", "zero_point_term_to_add_eV": {"r²SCAN+rVV10": 0.1}}, {"quantity": "reaction energy", "definition": "The energy of the products apart less that of the reactants apart. It's negative where the step releases energy. The surface after was relaxed from this path's end, and may not be in its lowest form.", "eV": {"r²SCAN+rVV10": -0.58, "CCSD(T) on a cluster": -0.55, "HSE06-D3(BJ)": -0.52, "rev-vdW-DF2": -0.54, "RPBE": -0.57, "ωB97M-V on a cluster": -0.54}, "agreement": "The slab's 3 methods with dispersion agree on the sign, and span 0.06 eV, or 10% of r²SCAN+rVV10's value. RPBE, without dispersion, has the same sign as r²SCAN+rVV10.", "zero_point_term_to_add_eV": {"r²SCAN+rVV10": 0.04}}, {"quantity": "reaction energy before anything leaves", "definition": "The energy of the path's end less that of the reactants apart.", "eV": {"r²SCAN+rVV10": -0.91, "CCSD(T) on a cluster": -0.87, "HSE06-D3(BJ)": -0.85, "rev-vdW-DF2": -0.83, "RPBE": -0.59, "ωB97M-V on a cluster": -0.86}, "agreement": "The slab's 3 methods with dispersion agree on the sign, and span 0.08 eV, or 9% of r²SCAN+rVV10's value. RPBE, without dispersion, has the same sign as r²SCAN+rVV10.", "zero_point_term_to_add_eV": {"r²SCAN+rVV10": 0.11}}, {"quantity": "desorption energy of what leaves", "definition": "The energy of the products apart less that of the path's end. It includes the surface's relaxation afterwards, and no barrier to it was searched for.", "eV": {"r²SCAN+rVV10": 0.33, "CCSD(T) on a cluster": 0.32, "HSE06-D3(BJ)": 0.33, "rev-vdW-DF2": 0.29, "RPBE": 0.02, "ωB97M-V on a cluster": 0.33}, "agreement": "The slab's 3 methods with dispersion agree on the sign, and span 0.04 eV, or 12% of r²SCAN+rVV10's value.", "zero_point_term_to_add_eV": {"r²SCAN+rVV10": -0.07}}], "rate_constants": {"about": "log₁₀ of rates in s⁻¹ over one saddle at one site, by harmonic transition-state theory. Each takes its method's energies, and r²SCAN+rVV10's quantum vibrations of the atoms that the zero-point terms cover, with those under 50 cm⁻¹ raised to that. The spread is that of the methods with dispersion. It isn't the whole error, since tunnelling, other paths, anharmonic motion and the other atoms' entropy are left out. None is given where a barrier is too low for the theory, or from a molecule that the method binds by under 3kT. They haven't been checked against measurements, and aren't rates of growth or etching.", "tables": [{"of": "From the gas over saddle 1. It's for a free site and an ideal gas at 1 Torr, and holds while adsorbed molecules mostly desorb again. None is given where they would mostly fill the site.", "rates": [{"celsius": 100, "log10_per_second": {"r²SCAN+rVV10": -8.9, "CCSD(T) on a cluster": -12.6, "HSE06-D3(BJ)": -10.4, "rev-vdW-DF2": -8.8, "RPBE": -15.0, "ωB97M-V on a cluster": -11.3}, "spread_in_decades": 3.8}, {"celsius": 200, "log10_per_second": {"r²SCAN+rVV10": -6.7, "CCSD(T) on a cluster": -9.6, "HSE06-D3(BJ)": -7.9, "rev-vdW-DF2": -6.6, "RPBE": -11.5, "ωB97M-V on a cluster": -8.6}, "spread_in_decades": 3.0}, {"celsius": 300, "log10_per_second": {"r²SCAN+rVV10": -5.2, "CCSD(T) on a cluster": -7.6, "HSE06-D3(BJ)": -6.2, "rev-vdW-DF2": -5.2, "RPBE": -9.2, "ωB97M-V on a cluster": -6.8}, "spread_in_decades": 2.4}, {"celsius": 400, "log10_per_second": {"r²SCAN+rVV10": -4.2, "CCSD(T) on a cluster": -6.3, "HSE06-D3(BJ)": -5.0, "rev-vdW-DF2": -4.1, "RPBE": -7.6, "ωB97M-V on a cluster": -5.5}, "spread_in_decades": 2.2}]}, {"of": "From the adsorbed complex over saddle 1. The molecule can desorb instead, so this doesn't rank gases by how readily they react.", "rates": [{"celsius": 100, "log10_per_second": {"r²SCAN+rVV10": -5.7, "CCSD(T) on a cluster": -8.3, "HSE06-D3(BJ)": -6.4, "rev-vdW-DF2": -4.7, "RPBE": -7.0, "ωB97M-V on a cluster": -7.3}, "spread_in_decades": 3.6}, {"celsius": 200, "log10_per_second": {"r²SCAN+rVV10": -2.1, "CCSD(T) on a cluster": -4.1, "HSE06-D3(BJ)": -2.7, "rev-vdW-DF2": -1.3, "RPBE": -3.1, "ωB97M-V on a cluster": -3.3}, "spread_in_decades": 2.8}, {"celsius": 300, "log10_per_second": {"r²SCAN+rVV10": 0.3, "CCSD(T) on a cluster": -1.4, "HSE06-D3(BJ)": -0.2, "rev-vdW-DF2": 0.9, "RPBE": null, "ωB97M-V on a cluster": -0.8}, "spread_in_decades": 2.3}, {"celsius": 400, "log10_per_second": {"r²SCAN+rVV10": 1.9, "CCSD(T) on a cluster": 0.5, "HSE06-D3(BJ)": 1.5, "rev-vdW-DF2": 2.5, "RPBE": null, "ωB97M-V on a cluster": 1.0}, "spread_in_decades": 2.0}]}, {"of": "Backwards from the path's end over saddle 1. The molecule can desorb instead, so this doesn't rank gases by how readily they react.", "rates": [{"celsius": 100, "log10_per_second": {"r²SCAN+rVV10": -9.9, "CCSD(T) on a cluster": -13.1, "HSE06-D3(BJ)": -10.5, "rev-vdW-DF2": -8.6, "RPBE": null, "ωB97M-V on a cluster": -11.6}, "spread_in_decades": 4.5}, {"celsius": 200, "log10_per_second": {"r²SCAN+rVV10": -5.3, "CCSD(T) on a cluster": -7.9, "HSE06-D3(BJ)": -5.8, "rev-vdW-DF2": -4.4, "RPBE": null, "ωB97M-V on a cluster": -6.7}, "spread_in_decades": 3.5}, {"celsius": 300, "log10_per_second": {"r²SCAN+rVV10": -2.4, "CCSD(T) on a cluster": -4.5, "HSE06-D3(BJ)": -2.8, "rev-vdW-DF2": -1.6, "RPBE": null, "ωB97M-V on a cluster": -3.5}, "spread_in_decades": 2.9}, {"celsius": 400, "log10_per_second": {"r²SCAN+rVV10": -0.3, "CCSD(T) on a cluster": -2.1, "HSE06-D3(BJ)": -0.7, "rev-vdW-DF2": 0.4, "RPBE": null, "ωB97M-V on a cluster": -1.3}, "spread_in_decades": 2.5}]}]}, "notes": ["Where two minima follow each other on the path, the saddle between them wasn't located. They can differ in conformation or in bonding.", "A separate search over sites and conformers found no product of this equation alone that lies more than 0.05 eV below this path's.", "HSE06-D3(BJ)'s exact exchange is on VASP's coarser grid (PRECFOCK = Fast). "], "states": {"about": "All of these are r²SCAN+rVV10's, unless a key names another method. An atom's number is its place in the cell, and a bonded neighbour is any atom within about 1.3 times the sum of the covalent radii, which at a saddle can be a mere contact. Energies count from the surface before the step, with any arriving gas far away. An imaginary wavenumber is from DFT's curvature along a direction that the optimiser's model gave, so its size is roughly a lower limit. Stiff vibrations are the harmonic ones above 1300 cm⁻¹, of the atoms around the reacting bonds alone. A slab's gap and edges are those of the whole thin slab at its k-points, surface states and underside included, so they aren't the material's own. Where a molecule has no bound empty level, its LUMO is a state of its box. The dipole is the whole cell's, and is positive where its positive end is on top. Bader's charges are from VASP's smooth valence density, in basins that critic2 found, and in tests lay up to 0.23 e from those of our DFT code (about 6% of Si's, and 10% of H's). ", "in_order": [{"state": "the surface before the step", "is": "a minimum", "lengths_Å": {"Si84–N112": 1.71}, "stiff_vibrations_per_cm": [1561, 3466, 3614], "bonded_neighbours_Å": {"Si84": "O79 1.62, O88 1.62, O60 1.63, N112 1.71", "N112": "H120 1.01, H116 1.02, Si84 1.71"}, "bader_charges_e": {"Si84": 3.21, "N112": -1.69}, "gap_eV": {"r²SCAN+rVV10": 5.44, "HSE06-D3(BJ)": 6.06}, "band_edges_from_the_vacuum_eV": {"r²SCAN+rVV10": {"highest_filled": -5.93, "lowest_empty": -0.49}, "HSE06-D3(BJ)": {"highest_filled": -6.69, "lowest_empty": -0.63}}, "dipole_e_Å": 1.29}, {"state": "the arriving gas", "is": "a molecule of H₂O", "lengths_Å": {"O121–H122": 0.96}, "stiff_vibrations_per_cm": [1629, 3778, 3882], "bonded_neighbours_Å": {"O121": "H122 0.96, H123 0.96", "H122": "O121 0.96"}, "bader_charges_e": {"O121": -1.25, "H122": 0.62}, "homo_lumo_gap_eV": {"r²SCAN+rVV10": 7.19, "HSE06-D3(BJ)": 7.95}}, {"state": "the adsorbed complex", "is": "a minimum off the path, the lowest that was found with the gas whole, which may lie at another site", "energy_eV": -0.58, "lengths_Å": {"O121–H122": 0.97, "H122–N112": 2.21, "H123–O87": 2.21}, "stiff_vibrations_per_cm": [1561, 1650, 3458, 3604, 3614, 3760], "bonded_neighbours_Å": {"O87": "Si63 1.62, Si83 1.63", "N112": "H120 1.01, H116 1.02, Si84 1.70", "O121": "H123 0.97, H122 0.97", "H122": "O121 0.97", "H123": "O121 0.97"}, "bader_charges_e": {"O87": -1.63, "N112": -1.68, "O121": -1.31, "H122": 0.66, "H123": 0.63, "sum over the atoms from the gas": -0.03}, "gap_eV": {"r²SCAN+rVV10": 5.38, "HSE06-D3(BJ)": 6.08}, "dipole_e_Å": 0.93}, {"state": "the path's start", "is": "a minimum", "energy_eV": -0.47, "lengths_Å": {"H122–N112": 2.17, "Si84–O121": 3.51, "O121–H122": 0.97, "Si84–N112": 1.7}}, {"state": "saddle 1", "is": "a saddle", "energy_eV": 0.78, "lengths_Å": {"H122–N112": 1.25, "Si84–O121": 2.02, "O121–H122": 1.26, "Si84–N112": 1.82}, "angles_deg": {"O121–H122–N112": 132, "Si84–N112–H122": 81, "H122–O121–Si84": 73, "N112–Si84–O121": 73}, "imaginary_wavenumber_per_cm": 1112, "stiff_vibrations_per_cm": [1521, 1661, 1827, 3294, 3398, 3769], "bonded_neighbours_Å": {"Si84": "O79 1.63, O88 1.63, O60 1.70, O121 2.02, N112 1.82", "N112": "H120 1.02, H116 1.03, H122 1.25, Si84 1.82", "O121": "H123 0.96, H122 1.26, Si84 2.02", "H122": "N112 1.25, O121 1.26"}, "bader_charges_e": {"Si84": 3.22, "N112": -1.62, "O121": -1.33, "H122": 0.57}, "gap_eV": {"r²SCAN+rVV10": 5.16, "HSE06-D3(BJ)": 5.87}, "dipole_e_Å": 1.17}, {"state": "intermediate 1", "is": "a minimum", "energy_eV": -0.15, "lengths_Å": {"H122–N112": 1.01, "Si84–O121": 1.7, "O121–H122": 2.07, "Si84–N112": 1.98}}, {"state": "intermediate 2", "is": "a minimum", "energy_eV": -0.22, "lengths_Å": {"H122–N112": 1.02, "Si84–O121": 1.69, "O121–H122": 2.58, "Si84–N112": 1.96}}, {"state": "saddle 2", "is": "a saddle", "energy_eV": 0.16, "lengths_Å": {"H122–N112": 1.01, "Si84–O121": 1.66, "O121–H122": 2.2, "Si84–N112": 2.48}, "angles_deg": {"O121–H122–N112": 88, "Si84–N112–H122": 102, "H122–O121–Si84": 95, "N112–Si84–O121": 67}, "stiff_vibrations_per_cm": [1620, 1683, 3357, 3509, 3581, 3793], "bonded_neighbours_Å": {"Si84": "O79 1.63, O60 1.63, O88 1.66, O121 1.66", "N112": "H116 1.01, H122 1.01, H120 1.02", "O121": "H123 0.96, Si84 1.66", "H122": "N112 1.01"}, "bader_charges_e": {"Si84": 3.23, "N112": -1.34, "O121": -1.47, "H122": 0.43}, "gap_eV": {"r²SCAN+rVV10": 5.13, "HSE06-D3(BJ)": 5.81}, "dipole_e_Å": 1.04}, {"state": "the path's end", "is": "a minimum", "energy_eV": -0.91, "lengths_Å": {"H122–N112": 1.02, "Si84–O121": 1.63, "O121–H122": 3.86, "Si84–N112": 5.53}, "stiff_vibrations_per_cm": [1649, 1679, 3387, 3440, 3501, 3559], "bonded_neighbours_Å": {"Si84": "O79 1.62, O88 1.62, O60 1.62, O121 1.63", "N112": "H116 1.01, H120 1.02, H122 1.02", "O121": "H123 0.98, Si84 1.63", "H122": "N112 1.02"}, "bader_charges_e": {"Si84": 3.24, "N112": -1.3, "O121": -1.51, "H122": 0.45}, "gap_eV": {"r²SCAN+rVV10": 5.25, "HSE06-D3(BJ)": 5.93}, "dipole_e_Å": 1.04}, {"state": "the surface after the step", "is": "a minimum", "lengths_Å": {"Si84–O121": 1.63}, "stiff_vibrations_per_cm": [3508], "bonded_neighbours_Å": {"Si84": "O88 1.62, O79 1.62, O60 1.62, O121 1.63", "O121": "H123 0.98, Si84 1.63"}, "bader_charges_e": {"Si84": 3.24, "O121": -1.51}, "gap_eV": {"r²SCAN+rVV10": 5.53, "HSE06-D3(BJ)": 6.19}, "band_edges_from_the_vacuum_eV": {"r²SCAN+rVV10": {"highest_filled": -6.13, "lowest_empty": -0.61}, "HSE06-D3(BJ)": {"highest_filled": -6.9, "lowest_empty": -0.71}}, "dipole_e_Å": 1.08}, {"state": "the leaving gas", "is": "a molecule of NH₃", "lengths_Å": {"H122–N112": 1.01}, "stiff_vibrations_per_cm": [1663, 1665, 3450, 3571, 3576], "bonded_neighbours_Å": {"N112": "H116 1.01, H122 1.01, H120 1.01", "H122": "N112 1.01"}, "bader_charges_e": {"N112": -1.24, "H122": 0.41}, "homo_lumo_gap_eV": {"r²SCAN+rVV10": 6.21, "HSE06-D3(BJ)": 6.75}}]}, "structures": {"about": "Positions in Å of the reacting groups and the atoms that hold them, with the vacuum along +z. The slab is periodic in its plane, so two bonded atoms may be printed a cell apart. The minima and saddles are r²SCAN+rVV10's.", "the path's start": "O60 -0.10 4.73 11.73; O79 -1.56 6.83 12.34; Si84 -0.28 5.94 12.80; O88 1.06 6.83 12.84; N112 -0.64 5.49 14.41; H116 -1.58 5.12 14.51; H120 0.01 4.89 14.89; O121 -1.00 8.53 15.05; H122 -0.83 7.58 14.98; H123 -1.24 8.79 14.16", "saddle 1": "O60 -0.09 4.81 11.71; O79 -1.59 6.77 12.37; Si84 -0.29 5.97 12.95; O88 1.17 6.69 12.83; N112 -0.71 4.78 14.26; H116 -1.72 4.60 14.17; H120 -0.26 3.86 14.28; O121 -0.51 7.02 14.65; H122 -0.63 5.81 14.95; H123 -1.38 7.45 14.63", "saddle 2": "O60 0.01 4.65 11.94; O79 -1.59 6.63 12.52; Si84 -0.25 5.84 13.02; O88 1.00 6.89 12.76; N112 -1.59 4.10 14.18; H116 -2.43 3.57 13.98; H120 -0.86 3.39 14.22; O121 0.03 5.80 14.66; H122 -1.67 4.48 15.11; H123 0.76 6.40 14.83", "the path's end": "O60 -0.09 4.77 11.63; O79 -1.58 6.83 12.35; Si84 -0.32 5.91 12.77; O88 1.00 6.83 12.87; N112 -3.37 2.16 15.44; H116 -3.37 1.88 16.42; H120 -4.04 1.56 14.96; O121 -0.66 5.21 14.20; H122 -2.46 1.91 15.06; H123 -1.62 5.05 14.27"}, "notes_on_the_results": {"doubts": ["Another proposed path, which might be lower, came to nothing in DFT. The path has a hump, at which no saddle was found."]}, "run_times": ["search for the step's paths with the learned potential PET-MAD and D3(BJ) (123 atoms): 5,121 s on 16 vCPUs (AMD EPYC).", "first guesses at the step's saddles with the learned potential PET-MAD and D3(BJ) (123 atoms): 581 s on 16 vCPUs (AMD EPYC).", "searches for saddles and their ends with a learned potential, and not DFT, 3 runs (123 atoms): 17 to 162 s each on one shared H100.", "relaxations with a learned potential, and not DFT, 2 runs (119 to 123 atoms): 11 to 35 s each on one shared H100.", "checks of the proposed structures with the learned potential PET-MAD and D3(BJ), 2 runs (123 atoms): 29 to 241 s each on 8 vCPUs (AMD EPYC, Intel Xeon).", "search for the lowest product with the learned potential PET-MAD and D3(BJ) (123 atoms): 318 s on 16 vCPUs (Intel Xeon).", "single points of a molecule or a capped cluster in HSE06-D3(BJ), ωB97M-V, r²SCAN+rVV10, in a triple-zeta basis, in PySCF, 8 runs (3 to 13 atoms): 8 to 64 s each on 8 vCPUs (AMD EPYC).", "CCSD(T) of a molecule or a capped cluster in a triple-zeta basis, with MP2 in a quadruple-zeta one, in PySCF, 8 runs (3 to 13 atoms): 8 to 142 s each on 8 vCPUs (AMD EPYC)."]}